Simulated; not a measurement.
{"formula": "Rh2VSn", "space_group": "I4/mmm", "property": "relaxed structure and ground state", "method": {"name": "LDA", "program": "dft", "in_general": "The crystal is relaxed with density functional theory in a plane-wave PAW code, using LDA, the local density approximation, with spin. DFT starts from a learned potential's guess (PET-MAD or PET-OMat) where that lies near the starting structure, and from the starting structure too where the guess goes far. A few collinear magnetic orders are tried wherever a moment survives, and the relaxation keeps the starting symmetry unless such an order lowers it. All this is at 0 K, for perfectly ordered crystals, without zero-point energy, spin–orbit coupling, a Hubbard U or long-range dispersion forces.", "caveats": ["Its PAW files were made for PBE, and in tests two programs' LDA formation energies typically differed by 0.01 eV per atom, and by 0.02 in oxides."]}, "values": {"volume_Å3_per_atom": 14.44, "density_g_per_cm3": 10.8, "formation_energy_eV_per_atom": -0.409, "band_gap_eV": 0.0, "magnetic_order": "ferromagnetic", "net_spin_moment_μB_per_formula_unit": 1.09, "largest_atomic_spin_moment_μB": 0.92}, "structure": {"cell": {"a": 3.977, "c": 7.303}, "sites": [["Rh", "4d", 0, 0.5, 0.25], ["V", "2a", 0, 0, 0], ["Sn", "2b", 0, 0, 0.5]], "relaxed_in": "LDA", "starting_structure": "a measured one from the Crystallography Open Database", "before_relaxation": {"space_group": "I4/mmm", "cell": {"a": 4.062, "c": 7.291}, "sites": [["Rh", "4d", 0, 0.5, 0.25], ["V", "2a", 0, 0, 0], ["Sn", "2b", 0, 0, 0.5]]}}, "measured": ["Measured at an unlisted temperature: a = 4.062 Å and c = 7.291 Å (Suits, Solid State Communications 18, 423, 1976; COD 1522974). The relaxed volume is 4.0% smaller."], "notes_on_the_results": {"notes": ["Relaxed Rh₂VSn: space group I4/mmm, 4 atoms in the primitive cell, 14.44 Å³ per atom, 10.80 g/cm³", "Neighbours: Rh has 4 V at 2.70 Å, 4 Sn at 2.70 Å and 4 Rh at 2.81 Å [cuboctahedron]. V has 8 Rh at 2.70 Å and 4 Sn at 2.81 Å [cuboctahedron]. Sn has 8 Rh at 2.70 Å and 4 V at 2.81 Å [cuboctahedron]. The shortest V–V distance is 3.98 Å and Sn–Sn 3.98 Å.", "Formation energy: −0.409 eV per atom, from fcc Rh (space group Fm-3m), bcc V (space group Im-3m) and white Sn (space group I4_1/amd; LDA puts this form 18 meV per atom lower than grey Sn).", "Magnetism: ferromagnetic, with a net moment of 1.09 μB per formula unit (μ₀M = 0.221 T). The moments within atomic spheres, whose radii are about 0.4 of each atom's shortest bond and so grow with it, are Rh 0.03, V 0.92 μB.", "This is the lowest state found from seven collinear starts. On the structure relaxed from parallel spins, rougher runs with fewer k-points give the states these energies in meV per V, by the share of V–V pairs that are opposed: parallel, 0; half at 3.98 Å, half at 4.61 Å and all at 7.30 Å, +7.8; none at 3.98 Å, all at 4.61 Å and none at 7.30 Å, +10.5; half at 3.98 Å, 1/4 at 4.61 Å and none at 7.30 Å, +18.4; all at 3.98 Å, half at 4.61 Å and none at 7.30 Å, +29. With each relaxed and with the full k-points, the best other state lies 8.5 meV per V higher. The list leaves out further states, from +33 up.", "Band gap (LDA): none, so it is a metal. The density of states at the Fermi level, averaged over about 0.1 eV, is 0.91 per eV per atom. Its spin polarisation is 75%, in favour of the majority spin."]}, "run_times": {"this_calculation": ["LDA single point, 10 runs: from 4 s (4 atoms, 600 k-points, light settings) to 41 s (16 atoms, 216 k-points, spin-polarised, light settings) on 4 vCPUs (AMD EPYC), summing to 1.8 min.", "LDA single point (8 atoms, 2,304 k-points, spin-polarised): 35 s on 16 vCPUs (Intel Xeon).", "LDA relaxation (4 atoms, 800 k-points, spin-polarised, 5 steps): 12 s on 4 vCPUs (Intel Xeon).", "LDA relaxation, 3 runs (spin-polarised, 4 steps): from 23 s (4 atoms, 3,888 k-points) to 48 s (8 atoms, 2,304 k-points) on 16 vCPUs (Intel Xeon), summing to 1.7 min.", "LDA single point with band energies (4 atoms, 4,608 k-points, bands at 301 k-points, spin-polarised): 18 s on 4 vCPUs (AMD EPYC).", "Together these used 45 vCPU-minutes."]}}